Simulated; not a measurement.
{"formula": "GdAs", "space_group": "Fm-3m", "property": "relaxed structure and ground state", "method": {"name": "PBE0", "program": "dft", "in_general": "The crystal is relaxed with density functional theory in a plane-wave PAW code, using PBE0, a hybrid functional with a quarter of exact exchange, with spin. DFT starts from a learned potential's guess (PET-MAD or PET-OMat) where that lies near the starting structure, and from the starting structure too where the guess goes far. A few collinear magnetic orders are tried wherever a moment survives, and the relaxation keeps the starting symmetry unless such an order lowers it. All this is at 0 K, for perfectly ordered crystals, without zero-point energy, spin–orbit coupling, a Hubbard U or long-range dispersion forces. Here r²SCAN relaxes each crystal first and searches its magnetic orders. PBE0 then relaxes it again on a coarser k-mesh, and its energy is corrected to the usual mesh by the change that r²SCAN shows between the two. In HSE06, where we tested it, that leaves an error of about 2 meV per atom in an insulator, and up to 20 in a metal. Where both functionals give a crystal no moments and a gap of over 0.15 eV, and r²SCAN shows that the coarser mesh displaces its structure, that is corrected in the same way."}, "notes": ["PBE0 began from r²SCAN's result, and ran on a coarser k-mesh. Its energy is corrected to the usual mesh by the change that r²SCAN shows between the two, which in a metal leaves it uncertain by 5 to 20 meV per atom."], "caution": "Some of these results are doubtful; see the notes after them.", "values": {"volume_Å3_per_atom": 25.56, "density_g_per_cm3": 7.54, "formation_energy_eV_per_atom": -1.711, "magnetic_order": "antiferromagnetic", "net_spin_moment_μB_per_formula_unit": 0.0, "largest_atomic_spin_moment_μB": 7.04}, "structure": {"cell": {"a": 5.892}, "sites": [["Gd", "4a", 0, 0, 0], ["As", "4b", 0.5, 0.5, 0.5]], "relaxed_in": "PBE0", "starting_structure": "a measured one from the Crystallography Open Database", "before_relaxation": {"space_group": "Fm-3m", "cell": {"a": 5.854}, "sites": [["Gd", "4a", 0, 0, 0], ["As", "4b", 0.5, 0.5, 0.5]]}}, "measured": ["Measured at an unlisted temperature: a = 5.854 Å (Wyckoff, Crystal Structures, volume 1, 1963; COD 9008637). The relaxed volume is 2.0% larger."], "notes_on_the_results": {"notes": ["Relaxed GdAs: space group Fm-3m, 2 atoms in the primitive cell, 25.56 Å³ per atom, 7.54 g/cm³", "Neighbours: Gd has 6 As at 2.95 Å [GdAs₆ octahedron]. As has 6 Gd at 2.95 Å.", "Formation energy: −1.711 eV per atom, from ferromagnetic hcp Gd (space group P6_3/mmc) and grey As (space group R-3m).", "Magnetism: antiferromagnetic, with no net moment. Spins are opposed in half of the Gd–Gd pairs at 4.17 Å and in all at 5.89 Å. The spins form alternating (111) layers, 3.4 Å apart. The moments within atomic spheres, whose radii are about 0.4 of each atom's shortest bond and so grow with it, are Gd ±7.04 μB. r²SCAN searched the magnetic orders from four collinear starts, and its best with opposed spins was then relaxed in PBE0, as were parallel spins. In PBE0 it lies 2.1 meV per Gd below them, give or take 40 on these k-meshes, which is too little to rank them. In r²SCAN itself, the best order with opposed spins lies 4.0 meV per Gd below parallel spins.", "r²SCAN had relaxed the crystal to 25.51 Å³ per atom.", "Band gap (PBE0): not settled. The run ends with no gap, but an unscreened hybrid keeps a slight overlap of bands that its start had, so a gap of a few tenths of an eV isn't ruled out."]}, "run_times": {"this_calculation": ["r²SCAN single point, 10 runs (spin-polarised): from 3 s (2 atoms, 6×6×6 k-mesh) to 11 s (8 atoms, 432 k-points, light settings) on 4 vCPUs (AMD EPYC), summing to 62 s.", "r²SCAN single point (4 atoms, 2,048 k-points, spin-polarised): 10 s on 16 vCPUs (Intel Xeon).", "r²SCAN relaxation, 2 runs (2 atoms, spin-polarised): 7 s (12×12×12 k-mesh, 4 steps) and 9 s (16×16×16 k-mesh, 2 steps) on 4 vCPUs (AMD EPYC).", "r²SCAN relaxation (4 atoms, 2,048 k-points, spin-polarised, 4 steps): 22 s on 16 vCPUs (AMD EPYC).", "PBE0 single point, 4 runs (spin-polarised): from 42 s (2 atoms, 10×10×10 k-mesh) to 4.1 min (4 atoms, 500 k-points) on 16 vCPUs (AMD EPYC), summing to 8.9 min.", "PBEsol+U single point, 4 runs (spin-polarised): from 4 s (4 atoms, 36 k-points) to 4 s (2 atoms, 4×4×4 k-mesh) on 4 vCPUs (AMD EPYC), summing to 16 s.", "PBEsol+U search for the lowest filling of the orbitals, 2 runs (spin-polarised, light settings): 3 s (4 atoms, 36 k-points) and 3 s (2 atoms, 4×4×4 k-mesh) on 4 vCPUs (AMD EPYC).", "PBE0 relaxation, 2 runs (spin-polarised, 4 steps): 2.1 min (2 atoms, 10×10×10 k-mesh) and 7.8 min (4 atoms, 500 k-points) on 16 vCPUs (AMD EPYC).", "Together these used 5.3 vCPU-hours."]}}